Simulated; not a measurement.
{"formula": "Mo2O5", "space_group": "Pmmn", "property": "magnetic ground state among collinear orders", "method": {"name": "r²SCAN+U+rVV10 (U = 2.7 eV on Mo)", "program": "dft", "known_error": "On oxides and halides with a U in our tests, it told rightly whether a magnet has a net moment or is an antiferromagnet in 158 of 184, missed measured ordered moments by 0.3 μB on average, and gave an order to 10 of 11 that really have none. Its competing phases and elements may have used any of our builds. Put on one zero, their energies agreed within 0.13 meV per atom in nine of ten, but about one magnetic run in fifty ended in another state."}, "notes": ["The moments are spins alone, and a site's is that within a sphere whose radius is about 0.4 of its atom's shortest bond. That holds only a third to three quarters of a 4d or 5d ion's spin.", "A label such as O2 counts that element's sites, in the structure's order.", "A U can give moments to a compound with one d electron that really has none, as it does the metal SrVO₃, and VO₂, whose ions really pair."], "caution": "Some of these results are doubtful; see the notes after them.", "structure": {"origin_choice": 2, "cell": {"a": 3.867, "b": 12.201, "c": 4.031}, "sites": [["Mo", "4e", 0.25, 0.0984, 0.1066], ["O", "2a", 0.25, 0.25, 1.018], ["O", "4e", 0.25, 0.0972, 0.5287], ["O", "4e", 0.25, 0.5677, 0.9937]], "relaxed_in": "r²SCAN+U+rVV10 (U = 2.7 eV on Mo)", "starting_structure": "a calculated one from the Materials Project"}, "values": {"magnetic_order": "antiferromagnetic", "kind_of_order_is_decided_in_this_method": true, "net_moment_μB_per_formula_unit": 0.0, "site_moments_μB": {"Mo": [0.4, -0.4], "O2": [0.06, -0.06]}, "list_of_orders": [{"order": "the ground state's order (spins opposed in none of the Mo–Mo pairs at 3.19 Å, all at 3.70 Å, none at 3.88 Å and none at 4.05 Å)", "energy_meV_per_magnetic_atom": -110}, {"order": "spins opposed in none of the Mo–Mo pairs at 3.19 Å, all at 3.70 Å, none at 3.88 Å and all at 4.05 Å", "energy_meV_per_magnetic_atom": -110}, {"order": "spins opposed in all of the Mo–Mo pairs at 3.19 Å, all at 3.70 Å, none at 3.88 Å and none at 4.05 Å", "energy_meV_per_magnetic_atom": -98}, {"order": "spins opposed in all of the Mo–Mo pairs at 3.19 Å, all at 3.70 Å, none at 3.88 Å and all at 4.05 Å", "energy_meV_per_magnetic_atom": -98}, {"order": "spins opposed in half of the Mo–Mo pairs at 3.19 Å, all at 3.70 Å, all at 3.88 Å and all at 4.05 Å", "energy_meV_per_magnetic_atom": -88}, {"order": "parallel spins", "energy_meV_per_magnetic_atom": 0}]}, "ground_state": {"method": "r²SCAN+U+rVV10", "program": "dft", "energy_above_hull_meV_per_atom": 63}, "notes_on_the_results": {"notes": ["By their coarse meshes of k-points, the list's energies can be several meV off.", "The crystal's strongest bonds, judged by their lengths, formed layers before its relaxation, and now form a three-dimensional network.", "Spins are parallel out to 3.20 Å, and opposed in all of the Mo–Mo pairs at 3.70 Å and in none at 3.87 Å. The spins form (010) layers 2.4 to 3.7 Å apart, two up and two down. The pairs that O bridges at over 140° are Mo–O–Mo at 3.70 Å (158°), all opposed; and Mo–O–Mo at 3.87 Å (148°), all parallel.", "This is the lowest state found from 20 collinear starts. The list's distances and energies, per Mo, are from rougher runs with fewer k-points, on the structure relaxed from parallel spins. With the two compared states relaxed and with the full k-points, this state lies 123 meV per Mo below parallel spins. The list leaves out further states, from −88 up.", "The electrons with a U may settle in several states, and this is the lowest that a search found in this cell.", "A U works against bonds between atoms of Mo or W, and favours moments in their place. In our tests the U stretched the Mo–Mo pairs of four halides 0.6 to 0.7 Å beyond their measured lengths, which r²SCAN alone missed by 0.2 to 0.3. It stretched two other crystals' by 0.2, and left several as they were. In this crystal, atoms of Mo or W have moments, and their polyhedra share edges or faces. Not all such neighbours really bond. But if these do, their moments, their couplings and the gap may be false, and a form with shorter bonds may be more stable. An oxide may also seem much more stable than it is: of 36 with such moments, the U lowered the energy above the hull in 28, and by over 100 meV per atom in 11.", "The gap in r²SCAN+U+rVV10 may be too narrow, but a U on Mo or W can also open a gap in a crystal that is really a metal."]}}